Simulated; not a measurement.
{"formula": "BaAgScS3", "space_group": "Pnma", "property": "point defect", "of": {"defect": "Zr on Sc's site"}, "method": {"name": "HSE06 supercell at one k-point, with the atoms held where r²SCAN left them after a search in PBEsol, and corrected for its size", "program": "VASP 6.6.1, with our DFT code for the band gap and the permittivities, and pydefect 0.10.1 for the correction"}, "notes": ["Charges from +1 to −1 were calculated, in a supercell of 72 atoms whose images lie 10.1 Å apart. There, at one mean-value k-point, away from Γ, VASP relaxed ten defect structures with PBEsol, and then, with r²SCAN, the best at each charge that the defect held. A relaxation stops, often at its first step in the second functional, once it is predicted to gain under 4 meV more in the first or 8 meV in the second, and that gain is counted. One that runs out of steps may have up to 50 meV left. The size correction (after Kumagai and Oba) uses a static permittivity of 13 to 20 by axis.", "Only the nearest neighbours are listed, so longer bonds may be left out.", "The remaining notes are on the crystal's structure and ground state.", "r²SCAN puts Cu's and Ag's filled d levels too high, so such a compound's gap is typically 0.6 to 1.1 eV too narrow, and can close."], "caution": "Some of these results are doubtful; see the notes after them.", "values": {"host_band_gap_eV": 1.88, "stable_charges": [1, 0], "further_charges_may_be_stable": true, "transition_levels": [{"charges": "+1/0", "above_valence_band_eV": null, "below_conduction_band_eV": null}]}, "structure": {"cell": {"a": 13.721, "b": 4.006, "c": 10.132}, "sites": [["Ag", "4c", 0.0047, 0.25, 0.0959], ["Ba", "4c", 0.2651, 0.25, 0.5464], ["Sc", "4c", 0.4837, 0.25, 0.838], ["S", "4c", 0.1073, 0.25, 0.8612], ["S", "4c", 0.136, 0.25, 0.2666], ["S", "4c", 0.4097, 0.25, 0.0684]], "relaxed_in": "r²SCAN", "starting_structure": "a calculated one from the Open Quantum Materials Database"}, "ground_state": {"method": "r²SCAN", "program": "our DFT code", "energy_above_hull_meV_per_atom": 22, "magnetic_order": "none"}, "notes_on_the_results": {"notes": ["VASP then ran HSE06 on three of the defect's structures and on the perfect cell, with the atoms held. Those are the states that were stable in r²SCAN or might become so, with any other spin that lay lowest in PBEsol but that neither of the two could hold, and the hybrid hasn't tested any other charge. The valence-band top is the perfect cell's highest level, moved by r²SCAN's step from its k-point to the true top, and the gap of 1.9 eV is HSE06's by our DFT code.", "As the Fermi level rises through the gap, the defect's charge goes from +1 to 0. (+1/0) isn't settled: at a charge of 0, the study in r²SCAN, with self-interaction taken out, traps its electron, and the hybrid binds it less than that study does, and by under 0.6 eV if at all, on a structure from that study. It isn't known whether the defect can turn negative.", "Counting from the valence-band top, the study from r²SCAN's energies, in the same gap, has (+1/0) at 1.46 eV. That study's energy at a charge of 0 isn't plain r²SCAN's, whose self-interaction tends to spread a carrier. The trapped electron's energy is taken from its orbital, as calculated in the same structure without that carrier.", "At a charge of +1, it has 6 S at 2.56 to 2.64 Å, where Sc had 6 S at 2.55 to 2.69 Å.", "With self-interaction taken out, the study in r²SCAN traps an electron 0.42 eV from the conduction-band bottom, at a charge of 0. Methods can differ by half an eV or more on such a carrier, even on one structure.", "Where Zr has a partly filled d or f shell, its levels are less sure, since its structures and spins come from semilocal functionals, and a hybrid too can misplace such a shell. At a charge of −1 the extra electrons spread widely from each of the search's usual starting structures that settled in PBEsol, whose conduction band lies too low. So four distorted starting structures were relaxed again at a k-point where that band lies 0.44 eV higher. None gave a settled structure with those electrons localised in the gap. A DX centre isn't ruled out.", "These further numbers aren't settled. A state at a charge of 0 isn't counted, since a carrier is bound less than in r²SCAN with its self-interaction taken out. If it is counted, then by HSE06's own states, at +1 and 0, (+1/0) lies 0.30 eV below the conduction-band bottom.", "No starting structure put a second electron into the first one's distortion, so a state with two may lie lower than any here, which would deepen its level or add one."], "on_the_method": {"known_error": "Twenty donors' levels were 0.13 eV from measured ones on average, but the eight deeper than 0.1 eV were 0.3 off and the worst 1.2."}}, "run_times": {"this_property": ["Our DFT code, r²SCAN single point (24 atoms, 20 k-points): 15 s on 4 vCPUs (Intel Xeon).", "Our DFT code, HSE06 single point (24 atoms, 32 k-points): 2.3 min on 32 vCPUs (Intel Xeon).", "Our DFT code, r²SCAN single point with band energies (24 atoms, 63 k-points, bands at 4 k-points): 12 s on 16 vCPUs (Intel Xeon).", "Our DFT code, r²SCAN DFPT Γ-point phonons, permittivity and Born charges with their ground state (24 atoms, 48 k-points, further k-points of its own for the field's response): 4.8 min on 16 vCPUs (Intel Xeon).", "pydefect, finite-size charge corrections, 17 runs: 1 to 3 s each on 4 vCPUs (AMD EPYC), summing to 34 s.", "Its runs, timed or not, include those on the perfect crystal, and the semilocal search for the defect's structures."]}}